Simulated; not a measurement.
{"formula": "Mg8Pd2Au", "space_group": "C2/m", "property": "Bader charges", "method": {"name": "r²SCAN, with Bader's analysis of the density", "program": "our DFT code", "known_error": "In our tests on over 100 crystals, our DFT code's and VASP's mean charges of an element differed by 0.01 e in the median, and by about 0.3 e at most, in perchlorates, where our DFT code's match a calculation with all the electrons."}, "notes": ["A Bader charge is not an oxidation state: in a salt it's usually smaller, and in an alloy it also counts how the atoms share the space.", "Our own script averages the atoms' charges, and gives any maximum of the density on a bond between two like atoms of a non-metal or metalloid to those atoms.", "Electrons between the atoms, as in an electride, count as an atom's unless the density has a maximum there.", "The values leave out spin–orbit coupling."], "values": {"mean_charges_e": {"Mg": 1.44, "Pd": -3.93, "Au": -3.68}, "mean_basin_volumes_Å3": {"Mg": 7.6, "Pd": 49.0, "Au": 50.3}}, "structure": {"cell": {"a": 15.266, "b": 4.533, "c": 6.488, "beta": 111.31}, "sites": [["Mg", "4i", 0.1062, 0, 0.4478], ["Mg", "4i", 0.1687, 0, 0.9371], ["Mg", "4i", 0.3118, 0, 0.7304], ["Mg", "4i", 0.4754, 0, 0.2352], ["Pd", "4i", 0.316, 0, 0.3218], ["Au", "2a", 0, 0, 0]], "relaxed_in": "r²SCAN", "starting_structure": "a calculated one from the Alexandria database"}, "ground_state": {"method": "r²SCAN", "program": "our DFT code", "energy_above_hull_meV_per_atom": 28, "magnetic_order": "none"}, "run_times": {"this_property": ["Our DFT code, r²SCAN single point with Bader charges (11 atoms, 480 k-points): 16 s on 16 vCPUs (AMD EPYC)."]}}